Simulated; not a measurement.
{"formula": "Ag2TiF6", "space_group": "P4_2/mnm", "property": "infrared spectrum", "method": {"name": "r²SCAN, from the harmonic vibrations at Γ and the Born charges", "program": "dft", "known_error": "In our tests of r²SCAN on 200 measured infrared and Raman lines of 41 crystals, half of the frequencies were within 1.6% and nine in ten within 7%, soft ones worst, but no intensity was compared with a measurement."}, "notes": ["By symmetry, the optical modes are 4A1g + 2B1g + 4B2g + 6Eg, seen in Raman spectra alone; 4A2u + 8Eu, seen in infrared spectra alone; and A1u + 2A2g + 5B1u + B2u, seen in neither.", "Only a few kinds of bond are examined in naming a mode's motion, so it may also stretch others.", "The lines are at their harmonic, transverse frequencies, and a negative one is imaginary. Stability away from Γ wasn't calculated. Intensities are areas, averaged over directions and for a mole of the formula as it's written. A relative one has the largest as 100, and is null where symmetry forbids the line. Brackets give the direction of the field that is absorbed. Only the main shares of the kinetic energy are given.", "The remaining notes are on the crystal's structure and ground state.", "r²SCAN puts Cu's and Ag's filled d levels too high, so such a compound's gap is typically 1 to 2 eV too narrow, and can close."], "values": {"infrared_active_lines": 12, "strongest_line_cm-1": null, "as_calculated_for_the_unstable_structure": {"strongest_line_cm-1": 513, "its_intensity_km_per_mol": 1823, "total_intensity_km_per_mol": 3641, "highest_polar_longitudinal_frequency_cm-1": 641, "lines": [{"frequency_cm-1": -32, "symmetry": "B1g", "relative_intensity": null, "raman_active": true, "kinetic_energy": "F 100%", "motion": "turns TiF₆ groups"}, {"frequency_cm-1": -26, "symmetry": "A2g", "relative_intensity": null, "raman_active": false, "kinetic_energy": "F 100%", "motion": "turns TiF₆ groups"}, {"frequency_cm-1": 13, "symmetry": "Eg", "relative_intensity": null, "raman_active": true, "kinetic_energy": "Ag 78%, F 22%"}, {"frequency_cm-1": 26, "symmetry": "Eu (⊥ c)", "relative_intensity": 0, "raman_active": false, "kinetic_energy": "Ag 52%, F 32%, Ti 16%"}, {"frequency_cm-1": 61, "symmetry": "B1u", "relative_intensity": null, "raman_active": false, "kinetic_energy": "Ag 86%"}, {"frequency_cm-1": 63, "symmetry": "Eg", "relative_intensity": null, "raman_active": true, "kinetic_energy": "Ag 59%, F 41%"}, {"frequency_cm-1": 84, "symmetry": "Eu (⊥ c)", "relative_intensity": 7, "raman_active": false, "kinetic_energy": "F 51%, Ag 42%"}, {"frequency_cm-1": 98, "symmetry": "A1g", "relative_intensity": null, "raman_active": true, "kinetic_energy": "Ag 99%"}, {"frequency_cm-1": 106, "symmetry": "Eu (⊥ c)", "relative_intensity": 2, "raman_active": false, "kinetic_energy": "F 70%, Ag 27%"}, {"frequency_cm-1": 110, "symmetry": "Eg", "relative_intensity": null, "raman_active": true, "kinetic_energy": "F 63%, Ag 37%", "motion": "turns TiF₆ groups"}, {"frequency_cm-1": 111, "symmetry": "B2g", "relative_intensity": null, "raman_active": true, "kinetic_energy": "Ag 98%"}, {"frequency_cm-1": 133, "symmetry": "A2u (∥ c)", "relative_intensity": 9, "raman_active": false, "kinetic_energy": "F 46%, Ag 42%", "motion": "shifts TiF₆ groups"}, {"frequency_cm-1": 136, "symmetry": "B1u", "relative_intensity": null, "raman_active": false, "kinetic_energy": "F 63%, Ti 30%", "motion": "shifts TiF₆ groups"}, {"frequency_cm-1": 137, "symmetry": "A1u", "relative_intensity": null, "raman_active": false, "kinetic_energy": "F 100%", "motion": "bends TiF₆ groups"}, {"frequency_cm-1": 142, "symmetry": "B2u", "relative_intensity": null, "raman_active": false, "kinetic_energy": "F 100%", "motion": "bends TiF₆ groups"}, {"frequency_cm-1": 155, "symmetry": "Eg", "relative_intensity": null, "raman_active": true, "kinetic_energy": "F 75%, Ag 25%", "motion": "turns TiF₆ groups"}, {"frequency_cm-1": 186, "symmetry": "Eu (⊥ c)", "relative_intensity": 3, "raman_active": false, "kinetic_energy": "F 75%, Ag 17%", "motion": "bends TiF₆ groups"}, {"frequency_cm-1": 213, "symmetry": "B1u", "relative_intensity": null, "raman_active": false, "kinetic_energy": "F 92%", "motion": "bends TiF₆ groups"}, {"frequency_cm-1": 230, "symmetry": "A2u (∥ c)", "relative_intensity": 0, "raman_active": false, "kinetic_energy": "F 99%", "motion": "bends TiF₆ groups"}, {"frequency_cm-1": 245, "symmetry": "Eu (⊥ c)", "relative_intensity": 3, "raman_active": false, "kinetic_energy": "F 67%, Ti 31%", "motion": "bends TiF₆ groups"}, {"frequency_cm-1": 254, "symmetry": "B1g", "relative_intensity": null, "raman_active": true, "kinetic_energy": "F 100%", "motion": "bends TiF₆ groups"}, {"frequency_cm-1": 256, "symmetry": "A2g", "relative_intensity": null, "raman_active": false, "kinetic_energy": "F 100%", "motion": "bends TiF₆ groups"}, {"frequency_cm-1": 268, "symmetry": "Eu (⊥ c)", "relative_intensity": 1, "raman_active": false, "kinetic_energy": "F 62%, Ti 36%", "motion": "bends TiF₆ groups"}, {"frequency_cm-1": 268, "symmetry": "Eg", "relative_intensity": null, "raman_active": true, "kinetic_energy": "F 99%", "motion": "bends TiF₆ groups"}, {"frequency_cm-1": 281, "symmetry": "A1g", "relative_intensity": null, "raman_active": true, "kinetic_energy": "F 99%", "motion": "bends TiF₆ groups"}, {"frequency_cm-1": 291, "symmetry": "B1u", "relative_intensity": null, "raman_active": false, "kinetic_energy": "F 82%, Ti 17%", "motion": "bends TiF₆ groups"}, {"frequency_cm-1": 294, "symmetry": "A2u (∥ c)", "relative_intensity": 6, "raman_active": false, "kinetic_energy": "F 71%, Ti 29%", "motion": "bends TiF₆ groups"}, {"frequency_cm-1": 311, "symmetry": "B2g", "relative_intensity": null, "raman_active": true, "kinetic_energy": "F 98%", "motion": "bends TiF₆ groups"}, {"frequency_cm-1": 450, "symmetry": "A1g", "relative_intensity": null, "raman_active": true, "kinetic_energy": "F 100%", "motion": "stretches Ti–F antisymmetrically"}, {"frequency_cm-1": 452, "symmetry": "Eg", "relative_intensity": null, "raman_active": true, "kinetic_energy": "F 100%", "motion": "stretches Ti–F antisymmetrically"}, {"frequency_cm-1": 452, "symmetry": "B2g", "relative_intensity": null, "raman_active": true, "kinetic_energy": "F 100%", "motion": "stretches Ti–F antisymmetrically"}, {"frequency_cm-1": 513, "symmetry": "Eu (⊥ c)", "relative_intensity": 100, "raman_active": false, "kinetic_energy": "F 57%, Ti 43%", "motion": "stretches Ti–F antisymmetrically"}, {"frequency_cm-1": 517, "symmetry": "A2u (∥ c)", "relative_intensity": 51, "raman_active": false, "kinetic_energy": "F 53%, Ti 47%", "motion": "stretches Ti–F antisymmetrically"}, {"frequency_cm-1": 529, "symmetry": "Eu (⊥ c)", "relative_intensity": 18, "raman_active": false, "kinetic_energy": "F 56%, Ti 44%", "motion": "stretches Ti–F antisymmetrically"}, {"frequency_cm-1": 592, "symmetry": "A1g", "relative_intensity": null, "raman_active": true, "kinetic_energy": "F 100%", "motion": "stretches Ti–F symmetrically"}, {"frequency_cm-1": 592, "symmetry": "B2g", "relative_intensity": null, "raman_active": true, "kinetic_energy": "F 100%", "motion": "stretches Ti–F symmetrically"}, {"frequency_cm-1": 626, "symmetry": "B1u", "relative_intensity": null, "raman_active": false, "kinetic_energy": "F 52%, Ti 48%", "motion": "stretches Ti–F antisymmetrically"}]}}, "structure": {"cell": {"a": 5.188, "c": 10.321}, "sites": [["Ag", "4e", 0, 0, 0.3406], ["Ti", "2a", 0, 0, 0], ["F", "4f", 0.2548, 0.2548, 0], ["F", "8j", 0.3226, 0.3226, 0.3683]], "relaxed_in": "r²SCAN", "starting_structure": "a calculated one from the Alexandria database"}, "ground_state": {"method": "r²SCAN", "program": "dft", "energy_above_hull_meV_per_atom": 11, "magnetic_order": "none"}, "notes_on_the_results": {"notes": ["No line or strength counts as a value, since the structure is unstable.", "The Born charges, as means over directions and each element's atoms, are 1.39 for Ag, 4.91 for Ti and −1.28 for F. A line's dipole needn't follow from the mean Born charges, since their principal values run from −2.52 to −0.57 for F.", "An imaginary frequency means that in r²SCAN the crystal would distort along that vibration. Moving the atoms along the vibration at 32i cm⁻¹ would lower the space group to Pnnm.", "The remaining notes are on the crystal's structure and ground state.", "The crystal lies 11 meV per atom above another structure of this formula, one built by analogy with a form of Li₂HfF₆, in space group P-31m."]}, "run_times": {"this_property": ["r²SCAN DFPT Γ-point phonons, permittivity and Born charges with their ground state (18 atoms, 64 k-points, further k-points of its own for the field's response): 52 s on 16 vCPUs (AMD EPYC)."]}}